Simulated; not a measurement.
{"formula": "Hf5PdZn4", "space_group": "P4/mmm", "property": "orbital make-up of the electronic states", "method": {"name": "r²SCAN, with Löwdin's projections of the states", "program": "our DFT code", "known_error": "In our tests on 61 crystals, our DFT code and VASP agreed within 0.05 eV on a centre and 1 point on a share nine times in ten, but another choice of orbitals often changes a share by 10 to 60% of itself, and typically moves a centre by 0.1 eV, or by 0.3 for an early metal's d and 0.7 for a metal's p."}, "notes": ["Our DFT code projects the states on free atoms' orbitals, made orthogonal by Löwdin's method, and our own script averages over energy, so counts and shares are approximate.", "A shell's centre is the mean energy of the middle 80% of its filled states, over all its element's atoms, and its marks are the means around their 10% and 90% points. Its count includes its share of the bonds, so a formally empty shell has one too.", "In our tests against measurement (in arXiv:1505.05245 and arXiv:2007.11150), r²SCAN put the d states of Zn and Cd 1.6 to 3.2 eV too high.", "Energies are from the Fermi level, and states are counted down to −12 eV, or −17 for Hf 5d and Zn 3d. A shell may have gaps between its marks, so its centre is a mean and needn't be a level. Weight in a distant band can pull a mark far out, and the centre too.", "Densities of states are of both spins, and are converged to about 5%, except beside narrow peaks and in dips. Those at the Fermi level are averaged over about 0.1 eV, so beside a steep edge they take in its tail.", "The rest of the states lies in shells that aren't named, such as most elements' outer s, or in no orbital, as between the atoms. Most metals' empty p shells aren't projected on, so their neighbours' counts and shares take in part of that weight.", "These states are calculated without spin–orbit coupling, which would split Hf 5d."], "caution": "The crystal's structure or ground state is in some doubt; see the notes after the results.", "values": {"filled_shells": {"Hf 5d": {"electrons_per_atom": 3.4, "centre_eV": -2.2, "lower_mark_eV": -5.6, "upper_mark_eV": -0.4}, "Pd 4d": {"electrons_per_atom": 9.2, "centre_eV": -4.08, "lower_mark_eV": -5.1, "upper_mark_eV": -2.5}, "Zn 3d": {"electrons_per_atom": 9.9, "centre_eV": -7.54, "lower_mark_eV": -7.7, "upper_mark_eV": -7.3}}, "states_at_the_fermi_level_per_eV_per_atom": 0.43, "mean_states_per_eV_per_atom_in_ranges_from_the_fermi_level": {"−1.5 to 0 eV": 0.65, "−0.3 to 0 eV": 0.5, "0 to 0.3 eV": 0.53, "0 to 1.5 eV": 0.7}, "shares_at_the_fermi_level_percent": {"Hf 5d": 74, "Pd 4d": 8, "Zn 3d": 1, "the rest": 17}, "states_at_the_fermi_level_per_eV_per_atom_of_its_element": {"Hf 5d": 0.63, "Pd 4d": 0.36, "Zn 3d": 0.009}}, "structure": {"cell": {"a": 3.295, "c": 16.341}, "sites": [["Hf", "1a", 0, 0, 0], ["Hf", "2g", 0, 0, 0.1991], ["Hf", "2g", 0, 0, 0.399], ["Pd", "1d", 0.5, 0.5, 0.5], ["Zn", "2h", 0.5, 0.5, 0.0996], ["Zn", "2h", 0.5, 0.5, 0.2981]], "relaxed_in": "r²SCAN", "starting_structure": "a calculated one from the Alexandria database"}, "ground_state": {"method": "r²SCAN", "program": "our DFT code", "energy_above_hull_meV_per_atom": 42, "magnetic_order": "antiferromagnetic", "kind_of_order_is_decided_in_this_method": false}, "notes_on_the_results": {"notes": ["Within 1.5 eV of the Fermi level the density of states, per eV and atom and averaged over about 0.1 eV, is highest (0.96) at −0.80 eV. It stays above half of that from −2.63 to −0.12 eV, which reaches beyond those 1.5 eV. Within 1.5 eV of the Fermi level it is lowest (0.43) at the Fermi level.", "The remaining notes are on the crystal's structure and ground state.", "The magnetic order is undecided, since the lowest states are too close to rank with confidence. DFT often gives a metal weak moments that the real one lacks, so this one's may not be real."]}, "run_times": {"this_property": ["Our DFT code, r²SCAN single point with density of states (20 atoms, 363 k-points, 1,200-point k-mesh for the density of states, spin-polarised): 4.7 min on 16 vCPUs (AMD EPYC)."]}}